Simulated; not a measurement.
{"formula": "Mg2Cu3Ge", "space_group": "R-3m", "property": "Bader charges", "method": {"name": "r²SCAN, with Bader's analysis of the density", "program": "our DFT code", "known_error": "In our tests on over 100 crystals, our DFT code's and VASP's mean charges of an element differed by 0.01 e in the median, and by about 0.3 e at most, in perchlorates, where our DFT code's match a calculation with all the electrons."}, "notes": ["A Bader charge is not an oxidation state: in a salt it's usually smaller, and in an alloy it also counts how the atoms share the space.", "Our own script averages the atoms' charges, and gives any maximum of the density on a bond between two like atoms of a non-metal or metalloid to those atoms.", "Electrons between the atoms, as in an electride, count as an atom's unless the density has a maximum there."], "caution": "The crystal's structure or ground state is in some doubt; see the notes after the results.", "values": {"mean_charges_e": {"Mg": 1.58, "Cu": -0.74, "Ge": -0.93}, "mean_basin_volumes_Å3": {"Mg": 6.1, "Cu": 17.8, "Ge": 21.7}}, "structure": {"cell": {"a": 5.013, "c": 12.019}, "sites": [["Mg", "6c", 0, 0, 0.376], ["Cu", "9d", 0.5, 0, 0.5], ["Ge", "3a", 0, 0, 0]], "relaxed_in": "r²SCAN", "starting_structure": "a calculated one from the Alexandria database"}, "ground_state": {"method": "r²SCAN", "program": "our DFT code", "energy_above_hull_meV_per_atom": 33, "magnetic_order": "none"}, "notes_on_the_results": {"notes": ["The remaining notes are on the crystal's structure and ground state.", "The crystal lies 33 meV per atom above another structure of this formula, one from the Materials Project in space group P6_3/mmc."]}, "run_times": {"this_property": ["Our DFT code, r²SCAN single point with Bader charges (6 atoms, 10×10×10 k-mesh): 24 s on 4 vCPUs (Intel Xeon)."]}}